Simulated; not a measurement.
{"formula": "Mo2Cr4Ge3C3", "space_group": "C2/c", "property": "magnetic ground state among collinear orders", "method": {"name": "r²SCAN", "program": "dft", "known_error": "On metals of V to Ni other than oxides and halides in our tests, it told rightly whether a magnet has a net moment or is an antiferromagnet in 82 of 96, made strong magnets' net moments 14% too large on average, and gave moments to 13 of 22 that have no magnetic order. Its competing phases and elements may have used any of our builds. Put on one zero, their energies agreed within 0.13 meV per atom in nine of ten, but about one magnetic run in fifty ended in another state."}, "notes": ["The moments are spins alone, and a site's is that within a sphere whose radius is about 0.4 of its atom's shortest bond.", "A label such as Cr1 counts that element's sites, in the structure's order.", "r²SCAN puts the magnetic metals Cr, Fe and Co too low in energy beside many of their compounds, so one that has been made can seem unstable, most of all where that element is among its competing phases.", "Plain r²SCAN's moments in the antiferromagnetic metals that we tested were about right where the measured ones are large, but 1 to 2 μB too high where those are about 2 μB or less. Plain r²SCAN also gives moments, small or large, to many metals that have no magnetic order."], "caution": "Some of these results are doubtful; see the notes after them.", "structure": {"cell": {"a": 9.067, "b": 5.266, "c": 12.822, "beta": 103.38}, "sites": [["Mo", "8f", 0.0597, 0.0856, 0.9163], ["Cr", "8f", 0.1134, 0.4194, 0.0927], ["Cr", "8f", 0.2188, 0.4141, 0.4069], ["Ge", "4e", 0, 0.5847, 0.25], ["Ge", "8f", 0.1649, 0.0829, 0.251], ["C", "4c", 0.25, 0.25, 0], ["C", "8f", 0.0862, 0.2575, 0.5001]], "relaxed_in": "r²SCAN", "starting_structure": "a calculated one from the Open Quantum Materials Database"}, "values": {"magnetic_order": "antiferromagnetic", "kind_of_order_is_decided_in_this_method": true, "net_moment_μB_per_formula_unit": 0.0, "site_moments_μB": {"Cr1": [2.11, -2.11], "Cr2": [2.08, -2.08]}, "list_of_orders": [{"order": "spins opposed in all of the Cr1–Cr1 pairs at 2.80 Å, all of the Cr2–Cr2 pairs at 2.80 Å and none of the Cr1–Cr2 pairs at 2.80 Å", "energy_meV_per_magnetic_atom": -10.1}, {"order": "the ground state's order (spins opposed in none of the Cr1–Cr1 pairs at 2.80 Å, none of the Cr2–Cr2 pairs at 2.80 Å and all of the Cr1–Cr2 pairs at 2.80 Å)", "energy_meV_per_magnetic_atom": -4.9}, {"order": "parallel spins", "energy_meV_per_magnetic_atom": 0}]}, "ground_state": {"method": "r²SCAN", "program": "dft", "energy_above_hull_meV_per_atom": 41}, "notes_on_the_results": {"notes": ["By their coarse meshes of k-points, the list's energies can be several meV off.", "Spins are opposed in all of the Cr1–Cr2 pairs at 2.90 Å and in all at 3.01 Å.", "This is the lowest state found from 59 collinear starts. The list's distances and energies, per Cr, are from rougher runs with fewer k-points, on the structure relaxed from parallel spins. With the two compared states relaxed and with the full k-points, this state lies 25 meV per Cr below parallel spins. The order that is lowest in the list ends 1.5 meV per Cr above this one. The list leaves out further states, from +4.0 up.", "This order ends lower than in the list, after a relaxation that strains the crystal by up to 2.4% and shifts atoms by up to 0.13 Å."]}}